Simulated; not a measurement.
{"formula": "Au(O2)F", "space_group": "C222_1", "property": "Mössbauer parameters", "of": {"nucleus": "197Au"}, "method": {"name": "r²SCAN+rVV10", "program": "dft", "known_error": "Those of linear gold(I) were 11 to 38% too small, and those of square-planar gold(III) up to 1.9 mm/s off, most of all where the measured one is near zero."}, "notes": ["Spin–orbit coupling is left out, which can move the gradients at and beside Au. In our tests it moved some heavy elements' by next to nothing, and Bi's in Bi₂Se₃ by over half.", "Where the asymmetry is near 1, the signs and Vzz's axis say little."], "caution": "The crystal's structure or ground state is in some doubt; see the notes after the results.", "structure": {"cell": {"a": 6.755, "b": 7.64, "c": 4.171}, "sites": [["Au", "4a", 0.2246, 0, 0], ["O", "8c", 0.0952, 0.3643, 0.7847], ["F", "4b", 0, 0.1277, 0.25]], "relaxed_in": "r²SCAN+rVV10", "starting_structure": "a calculated one from the Alexandria database"}, "values": {"sites": {"Au": {"isomer_shift_mm_per_s": null, "quadrupole_splitting_mm_per_s": 0.87, "Vzz_1e21_V_per_m2": 7.34, "asymmetry": 0.87, "Vzz_axis": "at 41° to its shortest bond (to O)"}}}, "ground_state": {"method": "r²SCAN+rVV10", "program": "dft", "energy_above_hull_meV_per_atom": 145, "magnetic_order": "none"}, "notes_on_the_results": {"notes": ["The parameters are for atoms at rest. Velocities are for the γ ray of 77.3 keV. The splitting has the sign of eQVzz, for the ground level's tabulated quadrupole moment Q of +547 mb (Stone, IAEA, INDC(NDS)-0833, 2021).", "At Au the isomer shift comes out as −1.31 mm/s.", "By Löwdin's projections in the DFT code, Au's d orbitals hold 9.14 electrons, and dxy + dx²−y² − (dxz + dyz)/2 − dz² is +0.25, with z along the axis of Vzz. These counts move charge from anions to cations, so they compare only between sites with like neighbours, and to about 0.03 electron. A positive imbalance makes Vzz more positive, but uneven p orbitals, which aren't counted, often outweigh it.", "The isomer shift is against a source in Pt, from the density at the nucleus by a straight line that is fitted to the measured shifts of 12 sites. It misses those by nearly a fifth of their range, so the shift isn't given as a value.", "The remaining notes are on the crystal's structure and ground state.", "In our tests on compounds of Rh, Ir, Pd, Pt or Au with oxygen or a halogen, so narrow a gap in r²SCAN+rVV10 was typically 45 to 65% narrower than HSE06's, which may itself be too wide."]}, "run_times": {"this_property": ["r²SCAN+rVV10 single point with electric field gradients (8 atoms, 360 k-points): 22 s on 4 vCPUs (Intel Xeon).", "r²SCAN+rVV10 single point (8 atoms, 360 k-points): 21 s on 4 vCPUs (AMD EPYC).", "Together these used 2.9 vCPU-minutes."]}}